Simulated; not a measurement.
{"formula": "ScFe6Ge4", "space_group": "R-3m", "property": "surface energy and work function", "of": {"face": "(0 1 -1 2)", "termination": "Ge, with 2 Fe at 0.18 Å beneath it as cut"}, "method": {"name": "r²SCAN on a slab", "program": "dft", "known_error": "In our r²SCAN tests on four faces of Fe and Ni, work functions were 0.25 to 1.0 eV too low, and Fe's mean surface energy matched measurement; other magnets' are untested."}, "notes": ["The slab was started in the crystal's magnetic order, and no other was tried at the face.", "The surface stress is rough: in our test on one face of a metal, it went from 0.8 to 1.9 N/m with the mesh and the thickness.", "The moments are sizes, for each element's outermost atoms, however deep those lie. Each is within a sphere whose radius is about 0.4 of its atom's shortest bond, so a change in that bond at the face changes the value by that alone.", "The cut breaks 27.0 Fe–Ge (2.49 to 2.60 Å), 10.8 Fe–Fe (2.61 Å), 10.8 Sc–Fe (3.28 Å) and 5.4 Sc–Ge (2.94 Å) bonds per nm², for the two new faces together.", "The slab is bare and stoichiometric. A learned potential (PET-OMat) chose its cut and starting positions, from which r²SCAN relaxed it. A reconstruction may have been missed, and no other thickness was tried.", "The remaining notes are on the crystal's structure and ground state.", "r²SCAN can give a metal moments that are too large, or that the real one lacks, and can choose the wrong order."], "values": {"surface_energy_J_per_m2": 1.41, "work_function_eV": 4.65, "tensile_surface_stress_averaged_over_directions_N_per_m": 2.0, "outer_atoms_move_out_from_slab_middle_A": {"Ge": 0.0}, "moment_within_spheres_of_topmost_atoms_μB": {"Fe": 2.86}, "their_moment_within_spheres_in_the_crystal_μB": {"Fe": 2.71}}, "structure": {"cell": {"a": 5.095, "c": 19.977}, "sites": [["Sc", "3a", 0, 0, 0], ["Fe", "18h", 0.1623, 0.8377, 0.4368], ["Ge", "6c", 0, 0, 0.1306], ["Ge", "6c", 0, 0, 0.3329]], "relaxed_in": "r²SCAN", "starting_structure": "a calculated one from the Materials Cloud three-dimensional crystals database, as copied in the data set Massive Atomic Diversity", "slab": {"atoms": 66, "thickness_A": 12.1, "surface_cell": {"a": 5.09, "b": 14.56, "gamma": 90.0}}}, "ground_state": {"method": "r²SCAN", "program": "dft", "energy_above_hull_meV_per_atom": 0, "magnetic_order": "antiferromagnetic"}, "run_times": {"this_property": ["The learned potential PET-OMat, first guess at the structure, which DFT may not use (22 atoms): 9 s on 4 vCPUs (Intel Xeon).", "The learned potential PET-OMat, screening and relaxations of candidate slabs, 3 runs (at most 96 atoms): from 40 s (1 face) to 2.0 min (7 faces) on 16 vCPUs (AMD EPYC), summing to 4.2 min.", "r²SCAN relaxation in a fixed cell, 5 runs (spin-polarised, cell with vacuum): from 25 s (22 atoms, 64 k-points, 4 steps) to 6.4 min (66 atoms, 24 k-points, 6 steps) on 16 vCPUs (AMD EPYC), summing to 19 min.", "r²SCAN single point, 9 runs (spin-polarised): from 34 s (22 atoms, 121 k-points, cell with vacuum) to 6.1 min (44 atoms, 385 k-points) on 16 vCPUs (AMD EPYC), summing to 27 min.", "Together these used 13 vCPU-hours.", "These runs were for 5 cuts of its faces together."]}}